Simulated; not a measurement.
{"formula": "Na14Mn2O9", "space_group": "P-3", "property": "magnetic ground state among collinear orders", "method": {"name": "r²SCAN+U (U = 1.7 eV on Mn)", "program": "dft", "known_error": "On oxides and halides with a U in our tests, it told rightly whether a magnet has a net moment or is an antiferromagnet in 158 of 184, missed measured ordered moments by 0.3 μB on average, and gave an order to 10 of 11 that really have none. Its competing phases and elements may have used one too. Put on one zero, their energies agreed within 0.13 meV per atom in nine of ten, but about one magnetic run in fifty ended in another state."}, "notes": ["The moments are spins alone, and a site's is that within a sphere whose radius is about 0.4 of its atom's shortest bond.", "A label such as O2 counts that element's sites, in the structure's order.", "In our tests on oxides of divalent Mn or Ni, the gap in r²SCAN with a U was mostly too narrow, by up to 1.8 eV."], "caution": "Some of these results are doubtful; see the notes after them.", "values": {"magnetic_order": "ferromagnetic", "kind_of_order_is_decided_in_this_method": true, "net_moment_μB_per_formula_unit": 10.0, "magnetisation_T": 0.33, "site_moments_μB": {"Mn": 4.01, "O2": 0.05, "O3": 0.06}, "list_of_orders": [{"order": "parallel spins", "energy_meV_per_magnetic_atom": 0}, {"order": "spins opposed in none of the Mn–Mn pairs at 5.84 Å and all at 6.19 Å", "energy_meV_per_magnetic_atom": 0.7}, {"order": "spins opposed in all of the Mn–Mn pairs at 5.84 Å and none at 6.19 Å", "energy_meV_per_magnetic_atom": 0.8}, {"order": "spins opposed in 1/3 of the Mn–Mn pairs at 5.84 Å and 1/3 at 6.19 Å", "energy_meV_per_magnetic_atom": 0.9}]}, "structure": {"cell": {"a": 6.625, "c": 9.287}, "sites": [["Na", "2c", 0, 0, 0.2522], ["Na", "6g", 0.0398, 0.36, 0.0912], ["Na", "6g", 0.0663, 0.6901, 0.4088], ["Mn", "2d", "1/3", "2/3", 0.7379], ["O", "1a", 0, 0, 0], ["O", "2d", "1/3", "2/3", 0.9615], ["O", "6g", 0.0525, 0.6953, 0.6625]], "relaxed_in": "r²SCAN+U (U = 1.7 eV on Mn)", "starting_structure": "a measured one from the Crystallography Open Database"}, "ground_state": {"method": "r²SCAN+U", "program": "dft", "energy_above_hull_meV_per_atom": 0}, "notes_on_the_results": {"notes": ["By their coarse meshes of k-points, the list's energies can be several meV off.", "This is the lowest state found from nine collinear starts. The list's distances and energies, per Mn, are from rougher runs with fewer k-points, on the structure relaxed from parallel spins. With the full k-points, and relaxed only where that promised a gain, the best other state lies 0.7 meV per Mn higher. The list leaves out further states, from +1.1 up."]}}